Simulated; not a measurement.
{"material": "amorphous SiO₂/largely crystalline HfO₂ with an oxide layer of 75% Ti and 25% Te", "family": "dipole layers between amorphous silica and largely crystalline hafnia", "design": {"dopant": "Ti", "codopant": "Te", "share": 25}, "added_cations_1e14_per_cm2": {"Te": 1.81, "Ti": 5.44}, "method": "Learned potentials made this structure. NEP89 quenched the two films, and PET-MAD relaxed them, and then, with every mass set to 25 u, melted the middle of the stack at 5000 K, held it at 3200 K for 4.5 ps, cooled it to 1400 K in 9 ps and then to 100 K, and relaxed it. r²SCAN at 500 eV (PAW, Γ point, dipole correction) then relaxed it for up to 12 steps, towards 0.12 eV/Å. Atoms tagged 0 stayed where the potentials put them, and those tagged 2 moved as one body. The undoped stacks' and crystalline oxides' values were calculated beforehand in the DFT code, with the same PAW files. A threshold shift is the vacuum step of a blank, which is the same stack with a layer of HfO₂, less this stack's.", "check_against_measurements": "This method missed its check: for six elements, differences between mean shifts were 0.32 V off, where 0.25 was allowed and predicting no change gives 0.44. That supports a large change's direction, and not its size. The other quantities are unchecked. No measured shift was compared for Te. Measured with Ti alone, in other stacks: about +0.25 V for 1 nm of its oxide (Maeng et al., Applied Physics Letters 96, 082905, 2010).", "limits": "There is no silicon channel, gate metal or fixed charge, and the layer was put at the interface by hand. The potentials have no explicit long-range electrostatics. PET-MAD's energies favour large dipoles more than r²SCAN's do, so it probably exaggerates differences between layers. The slab's free faces can set its gap. The melt's height is fixed by an assumed volume for each oxide, which the added thickness mostly repeats.", "note": "This is one small glass. Its step scatters from glass to glass by 0.6 to 1.2 V, depending on the layer, so only the mean of many is a prediction. A state's shares are as the DFT code divides it among the atoms, and another division would give other shares.", "zero_of_the_shifts": "The blank only adds HfO₂ to HfO₂, which should shift nothing, yet its vacuum step lies 0.26 ± 0.05 V from that of the stack with no layer, for an unknown cause. So the zero of these shifts is unsure by about that much, and those from the blank were mostly more negative than the measured ones.", "threshold_shift_of_all_cells_V": {"mean": -0.373, "standard_error": 0.063, "cells": 126, "mean_from_the_stack_with_no_layer": -0.104}, "r2SCAN": {"vacuum_step_hafnia_less_silica_eV": -1.945, "slab_gap_eV": 3.372, "highest_filled_state_shares": {"O": 0.83, "Si": 0.0, "Hf": 0.01, "Ti": 0.03, "Te": 0.12}, "lowest_empty_state_shares": {"O": 0.24, "Si": 0.0, "Hf": 0.08, "Ti": 0.62, "Te": 0.06}, "threshold_shift_V": 0.301, "largest_force_left_eV_per_angstrom": 0.094, "dopants": {"Te": {"effective_coordination_number": 2.96, "oxygen_bond_angstrom": 1.903, "share_of_its_oxygens_on_Si": 0.0, "share_of_its_oxygens_on_Hf": 0.67}, "Ti": {"effective_coordination_number": 4.27, "oxygen_bond_angstrom": 1.858, "share_of_its_oxygens_on_Si": 0.64, "share_of_its_oxygens_on_Hf": 0.36}}, "Si_O_Si_bridges": 39, "oxygens_on_one_Si": 19, "O_O_bonds": 0}, "structure_from_the_learned_potentials": {"cell_angstrom": [10.5, 10.5, 29.0], "elements": "O O O O O O Si Si Si O O O Si O Si Si Si Si O O O O O Si O O O Si O O Si O O O Si O O O Si O O Si O O O O O Si Si O Si O O O O O Si O O Si O Si O Si Si Si O O Si O O O O Hf Hf O Hf Hf O O Hf O O O Hf O O O O O O O Hf O Hf O O O O O Hf Hf O O O Hf Hf Hf O Hf O Hf O O O Hf O Hf O O O O O Hf O O O O O Hf O O Hf O Hf O O O Hf O O Hf Hf O Ti O O O O Te O O O O Ti O Te Ti O O O Ti O O Ti O O Ti", "tags": "110011000000110100011000011101011011011011000001000010111000010101010111122221121222212121222121212221222112111121121212212111122212111111112212111111111111111111111111", "positions_angstrom": [[0.802, 5.129, 11.688], [3.194, 5.557, 10.55], [2.245, 6.961, 5.831], [9.739, 0.756, 5.044], [9.86, 1.096, 9.692], [6.522, 10.411, 10.414], [4.377, 3.445, 6.612], [8.325, 4.834, 6.393], [2.793, 5.748, 6.759], [3.972, 4.904, 5.98], [1.731, 2.239, 8.682], [9.006, 8.667, 5.372], [6.242, 10.182, 12.025], [2.371, 9.809, 11.732], [6.05, 4.673, 8.62], [1.385, 0.457, 15.194], [5.438, 9.182, 6.449], [8.047, 7.608, 6.169], [8.058, 1.578, 6.815], [1.36, 1.94, 11.247], [3.799, 8.011, 10.187], [2.16, 9.079, 7.582], [0.265, 2.458, 6.621], [9.608, 6.411, 8.404], [4.755, 3.789, 8.173], [6.895, 4.17, 9.926], [2.223, 7.09, 12.558], [9.909, 10.138, 10.446], [3.973, 8.956, 5.773], [8.772, 4.312, 11.76], [6.451, 1.424, 6.693], [8.843, 9.315, 16.325], [2.998, 4.522, 12.929], [10.213, 9.863, 7.251], [10.01, 4.764, 10.84], [10.375, 3.628, 9.772], [1.187, 9.284, 5.174], [5.494, 6.093, 9.228], [4.218, 3.068, 16.629], [9.506, 5.06, 7.505], [9.502, 6.074, 9.978], [2.329, 5.61, 11.92], [5.422, 9.258, 8.092], [1.712, 4.614, 7.231], [3.032, 2.526, 6.499], [6.487, 8.022, 6.042], [5.645, 2.652, 5.981], [3.973, 6.556, 9.536], [9.346, 2.083, 5.955], [3.34, 6.514, 8.072], [2.411, 8.58, 6.046], [6.914, 4.845, 7.239], [6.111, 1.089, 12.812], [8.411, 7.38, 7.778], [8.799, 8.964, 10.397], [10.202, 10.477, 12.002], [0.584, 2.186, 9.842], [0.404, 7.352, 8.175], [8.251, 6.157, 5.456], [1.647, 2.975, 7.253], [6.047, 0.08, 5.889], [3.717, 9.409, 10.965], [5.942, 1.275, 8.226], [7.226, 4.755, 11.444], [10.173, 9.781, 5.63], [5.503, 0.016, 9.142], [8.738, 3.546, 5.471], [4.05, 0.082, 9.873], [0.667, 8.96, 8.195], [6.29, 4.022, 12.548], [0.697, 9.461, 9.706], [2.27, 10.474, 16.432], [3.864, 9.631, 18.397], [2.084, 4.36, 22.423], [9.082, 4.354, 22.429], [0.333, 0.218, 22.132], [0.338, 6.943, 23.525], [7.383, 8.041, 19.898], [5.6, 9.061, 20.237], [7.336, 5.469, 22.145], [1.94, 10.452, 18.408], [7.336, 0.22, 22.139], [5.587, 5.8, 23.956], [0.317, 2.94, 21.941], [3.834, 1.69, 23.524], [9.118, 3.783, 16.938], [2.083, 0.55, 23.942], [0.86, 3.991, 14.73], [5.581, 2.988, 23.909], [2.03, 9.336, 20.227], [2.093, 8.243, 23.888], [3.852, 8.192, 21.936], [0.329, 1.692, 23.524], [2.071, 6.831, 20.174], [3.842, 6.945, 23.524], [5.626, 4.04, 16.765], [9.088, 8.241, 23.902], [1.019, 3.826, 18.141], [2.088, 5.804, 23.948], [2.076, 2.99, 23.891], [5.588, 9.605, 22.42], [0.347, 7.799, 19.789], [9.084, 0.545, 23.949], [3.837, 0.22, 22.13], [5.592, 8.242, 23.899], [5.614, 0.19, 18.464], [7.319, 2.865, 16.944], [5.587, 4.354, 22.432], [1.294, 7.137, 15.106], [3.981, 2.732, 19.928], [2.163, 4.088, 20.337], [8.826, 5.362, 18.669], [5.579, 0.545, 23.947], [2.322, 1.578, 19.541], [0.305, 6.197, 18.494], [7.332, 1.691, 23.531], [5.32, 1.287, 19.981], [9.083, 9.604, 22.422], [2.691, 7.18, 17.519], [9.091, 5.798, 23.953], [3.842, 2.941, 21.943], [8.906, 9.486, 19.973], [3.84, 5.467, 22.14], [9.151, 10.285, 18.063], [6.895, 6.334, 19.072], [7.254, 4.019, 18.582], [9.061, 6.881, 20.125], [9.075, 2.988, 23.907], [7.33, 2.938, 21.946], [2.086, 9.609, 22.416], [7.529, 1.06, 17.869], [0.334, 5.466, 22.139], [3.732, 8.088, 19.812], [7.278, 2.571, 14.955], [0.531, 2.826, 19.81], [9.476, 4.072, 20.129], [0.385, 9.137, 18.24], [8.414, 6.627, 16.978], [2.244, 5.464, 18.665], [5.356, 4.195, 20.262], [0.332, 8.191, 21.939], [7.34, 6.945, 23.531], [0.408, 3.072, 16.383], [7.342, 8.19, 21.941], [8.314, 7.876, 11.832], [4.916, 1.671, 17.27], [4.831, 9.391, 12.142], [2.581, 2.776, 16.311], [9.694, 7.544, 12.914], [3.606, 7.006, 15.868], [4.296, 6.28, 19.231], [10.476, 1.252, 18.572], [0.064, 1.184, 15.835], [3.239, 5.139, 15.73], [2.604, 3.676, 14.472], [1.079, 9.764, 14.122], [7.428, 8.008, 16.274], [1.36, 0.578, 12.46], [6.987, 8.972, 18.016], [5.361, 6.817, 16.704], [1.995, 1.532, 14.045], [0.922, 7.879, 13.651], [4.496, 2.886, 14.86], [3.791, 3.901, 18.19], [5.597, 5.037, 18.58], [7.22, 6.385, 11.596], [7.341, 9.18, 12.668], [6.015, 2.657, 13.734]]}, "structure_after_r2SCAN": {"cell_angstrom": [10.5, 10.5, 29.0], "elements": "O O O O O O Si Si Si O O O Si O Si Si Si Si O O O O O Si O O O Si O O Si O O O Si O O O Si O O Si O O O O O Si Si O Si O O O O O Si O O Si O Si O Si Si Si O O Si O O O O Hf Hf O Hf Hf O O Hf O O O Hf O O O O O O O Hf O Hf O O O O O Hf Hf O O O Hf Hf Hf O Hf O Hf O O O Hf O Hf O O O O O Hf O O O O O Hf O O Hf O Hf O O O Hf O O Hf Hf O Ti O O O O Te O O O O Ti O Te Ti O O O Ti O O Ti O O Ti", "tags": "110011000000110100011000011101011011011011000001000010111000010101010111122221121222212121222121212221222112111121121212212111122212111111112212111111111111111111111111", "positions_angstrom": [[0.83, 5.069, 11.663], [3.217, 5.526, 10.539], [2.245, 6.961, 5.831], [9.739, 0.756, 5.044], [9.853, 1.07, 9.688], [6.54, 10.382, 10.393], [4.377, 3.445, 6.612], [8.325, 4.834, 6.393], [2.793, 5.748, 6.759], [3.972, 4.904, 5.98], [1.731, 2.239, 8.682], [9.006, 8.667, 5.372], [6.264, 10.145, 11.995], [2.368, 9.77, 11.71], [6.05, 4.673, 8.62], [1.438, 0.357, 15.176], [5.438, 9.182, 6.449], [8.047, 7.608, 6.169], [8.058, 1.578, 6.815], [1.343, 1.904, 11.243], [3.794, 7.997, 10.179], [2.16, 9.079, 7.582], [0.265, 2.458, 6.621], [9.608, 6.411, 8.404], [4.755, 3.789, 8.173], [6.901, 4.159, 9.92], [2.254, 7.012, 12.582], [9.903, 10.111, 10.439], [3.973, 8.956, 5.773], [8.786, 4.292, 11.754], [6.451, 1.424, 6.693], [8.942, 9.156, 16.305], [3.032, 4.439, 12.896], [10.213, 9.863, 7.251], [10.02, 4.737, 10.824], [10.351, 3.594, 9.757], [1.187, 9.284, 5.174], [5.502, 6.093, 9.226], [4.269, 2.958, 16.593], [9.506, 5.06, 7.505], [9.517, 6.058, 9.98], [2.354, 5.55, 11.908], [5.422, 9.258, 8.092], [1.712, 4.614, 7.231], [3.032, 2.526, 6.499], [6.487, 8.022, 6.042], [5.645, 2.652, 5.981], [3.978, 6.545, 9.53], [9.346, 2.083, 5.955], [3.34, 6.514, 8.072], [2.411, 8.58, 6.046], [6.914, 4.845, 7.239], [6.157, 1.057, 12.782], [8.411, 7.38, 7.778], [8.807, 8.926, 10.38], [10.192, 10.434, 12.005], [0.576, 2.16, 9.831], [0.404, 7.352, 8.175], [8.251, 6.157, 5.456], [1.647, 2.975, 7.253], [6.047, 0.08, 5.889], [3.725, 9.398, 10.944], [5.942, 1.275, 8.226], [7.242, 4.735, 11.434], [10.173, 9.781, 5.63], [5.509, 0.012, 9.131], [8.738, 3.546, 5.471], [4.06, 0.082, 9.87], [0.667, 8.96, 8.195], [6.312, 4.002, 12.548], [0.702, 9.454, 9.709], [2.343, 10.395, 16.409], [3.932, 9.49, 18.358], [2.162, 4.194, 22.394], [9.159, 4.188, 22.4], [0.41, 0.053, 22.103], [0.415, 6.778, 23.496], [7.446, 7.903, 19.861], [5.672, 8.921, 20.213], [7.413, 5.303, 22.116], [2.018, 10.313, 18.385], [7.413, 0.054, 22.109], [5.664, 5.634, 23.927], [0.394, 2.774, 21.912], [3.911, 1.525, 23.495], [9.183, 3.661, 16.914], [2.16, 0.385, 23.912], [0.914, 3.9, 14.715], [5.659, 2.822, 23.88], [2.11, 9.189, 20.199], [2.17, 8.078, 23.859], [3.929, 8.027, 21.907], [0.406, 1.526, 23.494], [2.149, 6.696, 20.146], [3.92, 6.78, 23.495], [5.69, 3.914, 16.754], [9.166, 8.075, 23.872], [1.067, 3.699, 18.128], [2.166, 5.638, 23.918], [2.154, 2.824, 23.862], [5.665, 9.439, 22.391], [0.422, 7.664, 19.756], [9.162, 0.38, 23.92], [3.914, 0.054, 22.101], [5.67, 8.076, 23.87], [5.672, 0.07, 18.388], [7.392, 2.745, 16.903], [5.665, 4.189, 22.403], [1.234, 7.058, 15.113], [4.035, 2.585, 19.898], [2.234, 3.941, 20.31], [8.895, 5.225, 18.641], [5.656, 0.379, 23.918], [2.382, 1.434, 19.525], [0.377, 6.07, 18.476], [7.409, 1.526, 23.502], [5.37, 1.136, 19.917], [9.161, 9.439, 22.393], [2.772, 7.02, 17.48], [9.168, 5.632, 23.924], [3.919, 2.775, 21.914], [8.964, 9.348, 19.928], [3.917, 5.302, 22.11], [9.224, 10.154, 18.027], [6.968, 6.184, 19.06], [7.327, 3.872, 18.56], [9.13, 6.757, 20.079], [9.152, 2.823, 23.878], [7.407, 2.772, 21.917], [2.163, 9.443, 22.387], [7.59, 0.925, 17.798], [0.411, 5.3, 22.11], [3.813, 7.949, 19.779], [7.336, 2.492, 14.912], [0.596, 2.684, 19.783], [9.547, 3.943, 20.108], [0.463, 9.014, 18.217], [8.451, 6.498, 16.948], [2.304, 5.332, 18.643], [5.43, 4.031, 20.235], [0.409, 8.025, 21.91], [7.417, 6.779, 23.502], [0.477, 2.96, 16.36], [7.419, 8.024, 21.912], [8.33, 7.838, 11.815], [4.948, 1.537, 17.218], [4.838, 9.392, 12.123], [2.628, 2.686, 16.284], [9.695, 7.485, 12.904], [3.674, 6.886, 15.829], [4.387, 6.15, 19.208], [10.531, 1.125, 18.55], [0.11, 1.074, 15.82], [3.32, 5.031, 15.684], [2.651, 3.585, 14.433], [1.108, 9.679, 14.109], [7.517, 7.888, 16.217], [1.354, 0.533, 12.44], [7.042, 8.821, 17.963], [5.41, 6.736, 16.622], [2.03, 1.447, 14.034], [0.922, 7.796, 13.65], [4.54, 2.796, 14.833], [3.848, 3.767, 18.164], [5.672, 4.883, 18.574], [7.219, 6.36, 11.591], [7.35, 9.139, 12.656], [6.064, 2.614, 13.706]]}, "run_times": ["melt and quench of 2 cells with the learned potential PET-MAD, 64 runs (168 atoms): 2,744 to 5,994 s each on 4 vCPUs (AMD EPYC, Intel Xeon).", "r²SCAN relaxation, 128 runs (168 atoms): 97 to 1,153 s each on 16 vCPUs (AMD EPYC, Intel Xeon).", "HSE06 single point, 4 runs (168 atoms): 422 to 689 s each on 16 vCPUs (AMD EPYC, Intel Xeon)."]}